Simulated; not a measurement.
{"material": "amorphous Nb₀.₆Si₀.₄O₂.₃ on Ge", "family": "amorphous insulators on silicon, germanium and other cubic channels", "design": {"channel": "Ge", "host": "Nb", "guest": "Si", "share": 0.4, "nitrogen": 0}, "what": "one cell of amorphous Nb₀.₆Si₀.₄O₂.₃", "formula": "Nb18O69Si12", "method": "Quenched from the melt with the learned potential PET-MAD, which also gave the vibrations, and relaxed with its cell in r²SCAN (our DFT code). The gap with vibrations is from one snapshot, so its difference from the gap at rest is noisy. A gap is at Γ. It passes over one filled level for every 20 anions, and up to as many empty ones that are spread over fewer than ten atoms. Our DFT code is version 0.2.0, and VASP is version 6.6.1, in our patched build r10. PET-MAD gives forces in two ways, as the gradient of its energy and by a quicker direct prediction, which needn't agree with it. This cell was quenched with the gradient, and the glasses in the method's own check against measurements with the direct forces. The optical permittivity is from r²SCAN in VASP.", "check_against_measurements": {"summary": "This method failed its check, against internal photoemission from one group on 12 channels and photoemission from seven groups on silicon. Between channels, a change in the insulator's conduction edge over the channel's valence edge was 0.68 eV off (root mean square), where 0.5 was allowed and predicting no change gives 0.70. A change of insulator was 0.69 eV off for electrons, against 0.64, and 0.87 for holes, against 0.92. Without silica, both were about twice as far off as predicting no change. Against internal photoemission, the conduction edges of insulators other than silica lay 0.5 eV too low on silicon, on average, and 0.5 eV too high on germanium. Barriers for holes were 0.7 eV too high on average, and Al₂O₃'s and HfO₂'s on silicon 0.9 to 2.3 eV too high. Nine of the alloy channels weren't compared, SiGe among them. The channel's gap, which the barrier for electrons subtracts, is unchecked, as are the density, the permittivity and the bonds.", "properties": {}}, "caveats": ["By our own rule, a cell is partly crystallised if its cations' strongest Bragg peak is over half a perfect crystal's. Glassy ones have 0.15 to 0.4 of it, and some lie between.", "The hybrid's gaps of these glasses can miss those of real films by about 2 eV either way. Silica's is 9.9 eV against a measured 8.9 (Afanas'ev and Stesmans, 2000)."], "quench_ps": 13.8, "partly_crystallised": false, "density_g_cm3": 3.081, "optical_permittivity_zz": 3.091, "gap_ev": {"r2scan": 3.649, "hse06": 4.698, "dielectric_dependent_pbe0": 6.15, "dielectric_dependent_pbe0_with_vibrations": 5.774}, "cations": {"Nb": {"anions_around": 5.222, "median_bond_angstrom": 1.936}, "Si": {"anions_around": 4.0, "median_bond_angstrom": 1.622}}, "largest_force_left_ev_angstrom": 0.031, "structure_from_learned_potential": {"lattice_angstrom": [[11.867, 0.0, 0.0], [0.0, 11.867, 0.0], [0.0, 0.0, 11.867]], "sites_fractional": [["O", 0.3309, 0.5848, 0.6229], ["Nb", 0.3283, 0.6148, 0.7746], ["Nb", 0.1061, 0.7805, 0.6511], ["O", 0.1471, 0.4226, 0.493], ["O", 0.2382, 0.6502, 0.1526], ["O", 0.4607, 0.2085, 0.7349], ["O", 0.4624, 0.7216, 0.7625], ["Nb", 0.5157, 0.3569, 0.7441], ["O", 0.0547, 0.2445, 0.9839], ["O", 0.7127, 0.7981, 0.8], ["Si", 0.1168, 0.7141, 0.1668], ["O", 0.5585, 0.394, 0.248], ["O", 0.6657, 0.4778, 0.4175], ["O", 0.3551, 0.6589, 0.9465], ["O", 0.9332, 0.8984, 0.3422], ["Nb", 0.4023, 0.6164, 0.4676], ["O", 0.2687, 0.1517, 0.1303], ["O", 0.4614, 0.9778, 0.7306], ["Si", 0.7025, 0.9599, 0.5763], ["O", 0.4872, 0.5923, 0.3299], ["O", 0.4618, 0.7647, 0.1523], ["Nb", 0.942, 0.5914, 0.9646], ["O", 0.0619, 0.4742, 0.9593], ["O", 0.5586, 0.9587, 0.1276], ["Si", 0.55, 0.0132, 0.0021], ["O", 0.2094, 0.716, 0.7699], ["O", 0.8035, 0.7151, 0.4678], ["O", 0.6404, 0.3864, 0.0405], ["Si", 0.7497, 0.6675, 0.1504], ["O", 0.4464, 0.2828, 0.0962], ["Nb", 0.8633, 0.8522, 0.7789], ["O", 0.028, 0.8793, 0.7454], ["O", 0.4539, 0.5024, 0.0906], ["O", 0.8632, 0.3242, 0.0698], ["O", 0.2397, 0.8649, 0.6126], ["O", 0.6321, 0.0797, 0.5951], ["O", 0.4396, 0.0957, 0.9906], ["Nb", 0.5557, 0.8428, 0.7683], ["O", 0.8179, 0.5914, 0.0607], ["O", 0.2225, 0.2442, 0.3651], ["O", 0.2634, 0.3419, 0.6418], ["Si", 0.803, 0.0866, 0.9495], ["Nb", 0.1086, 0.5428, 0.3781], ["O", 0.0852, 0.3202, 0.7633], ["O", 0.0744, 0.6937, 0.2976], ["Si", 0.955, 0.2243, 0.0767], ["Nb", 0.3826, 0.6426, 0.0926], ["O", 0.2559, 0.6101, 0.4035], ["Si", 0.3591, 0.1988, 0.0349], ["O", 0.9652, 0.4583, 0.6512], ["O", 0.0352, 0.6694, 0.07], ["Nb", 0.304, 0.3191, 0.4932], ["O", 0.39, 0.4367, 0.4549], ["O", 0.8883, 0.1056, 0.0567], ["Si", 0.5963, 0.5118, 0.3061], ["O", 0.9211, 0.725, 0.6592], ["O", 0.397, 0.9932, 0.5174], ["O", 0.5427, 0.9071, 0.9167], ["O", 0.0668, 0.8064, 0.4947], ["O", 0.7531, 0.5373, 0.6117], ["Si", 0.637, 0.5059, 0.5474], ["Nb", 0.0892, 0.868, 0.3441], ["O", 0.8119, 0.9455, 0.6585], ["Si", 0.5275, 0.3883, 0.1162], ["O", 0.9548, 0.5514, 0.4369], ["Nb", 0.7641, 0.3527, 0.9415], ["O", 0.2436, 0.8886, 0.3921], ["Si", 0.3205, 0.8818, 0.5035], ["Nb", 0.1269, 0.4527, 0.655], ["O", 0.4027, 0.7734, 0.488], ["Nb", 0.1419, 0.351, 0.9003], ["Nb", 0.7906, 0.8213, 0.3631], ["Nb", 0.8996, 0.5905, 0.5786], ["O", 0.1127, 0.4605, 0.2591], ["O", 0.2841, 0.2725, 0.9448], ["O", 0.5821, 0.3936, 0.6066], ["O", 0.8465, 0.9735, 0.8851], ["Nb", 0.1608, 0.1645, 0.2486], ["O", 0.6432, 0.3449, 0.8274], ["O", 0.6737, 0.5784, 0.2182], ["Si", 0.5832, 0.8304, 0.1675], ["O", 0.0232, 0.2224, 0.1958], ["O", 0.6693, 0.0788, 0.9813], ["O", 0.1275, 0.8486, 0.1815], ["O", 0.6379, 0.8256, 0.2911], ["Nb", 0.4762, 0.089, 0.6206], ["O", 0.4105, 0.2074, 0.5207], ["O", 0.6683, 0.7581, 0.0856], ["O", 0.1123, 0.0354, 0.3091], ["O", 0.0992, 0.6117, 0.6131], ["O", 0.5436, 0.6021, 0.5531], ["O", 0.8468, 0.4684, 0.884], ["O", 0.6122, 0.8651, 0.6176], ["O", 0.738, 0.952, 0.4483], ["O", 0.8352, 0.7344, 0.2294], ["O", 0.2086, 0.4909, 0.7979], ["O", 0.8116, 0.2075, 0.8829], ["O", 0.9194, 0.7109, 0.8739], ["O", 0.4342, 0.4729, 0.8042]]}, "structure_after_r2scan": {"lattice_angstrom": [[11.64, 0.141, -0.019], [0.141, 11.701, 0.015], [-0.019, 0.015, 12.321]], "sites_fractional": [["O", 0.3286, 0.591, 0.621], ["Nb", 0.326, 0.6164, 0.7673], ["Nb", 0.103, 0.7816, 0.6435], ["O", 0.1477, 0.4262, 0.4918], ["O", 0.2327, 0.654, 0.148], ["O", 0.4576, 0.2089, 0.7334], ["O", 0.4601, 0.721, 0.7631], ["Nb", 0.5201, 0.3535, 0.7437], ["O", 0.0565, 0.2508, 0.9812], ["O", 0.712, 0.7995, 0.7956], ["Si", 0.1098, 0.7214, 0.1682], ["O", 0.5629, 0.3897, 0.2483], ["O", 0.6691, 0.4603, 0.4229], ["O", 0.35, 0.6565, 0.9404], ["O", 0.9269, 0.9044, 0.3436], ["Nb", 0.4071, 0.6139, 0.4686], ["O", 0.2712, 0.1533, 0.1296], ["O", 0.452, 0.9786, 0.7335], ["Si", 0.6982, 0.9584, 0.578], ["O", 0.497, 0.5882, 0.3398], ["O", 0.4537, 0.7672, 0.1496], ["Nb", 0.9428, 0.5975, 0.9674], ["O", 0.0685, 0.4841, 0.9603], ["O", 0.5616, 0.9559, 0.1207], ["Si", 0.5543, 0.0116, 0.0], ["O", 0.2008, 0.7178, 0.7649], ["O", 0.8035, 0.7151, 0.4652], ["O", 0.6404, 0.3945, 0.0446], ["Si", 0.7546, 0.6598, 0.1597], ["O", 0.4489, 0.284, 0.0992], ["Nb", 0.8645, 0.8534, 0.7747], ["O", 0.0278, 0.8856, 0.734], ["O", 0.4508, 0.507, 0.1001], ["O", 0.8616, 0.3235, 0.0706], ["O", 0.2404, 0.8602, 0.6066], ["O", 0.6299, 0.0832, 0.5972], ["O", 0.442, 0.0978, 0.99], ["Nb", 0.5521, 0.8447, 0.7691], ["O", 0.8224, 0.5875, 0.0677], ["O", 0.2273, 0.2479, 0.3594], ["O", 0.2532, 0.3316, 0.6366], ["Si", 0.8091, 0.0869, 0.9482], ["Nb", 0.1113, 0.5435, 0.3761], ["O", 0.0825, 0.321, 0.7683], ["O", 0.0734, 0.6969, 0.2955], ["Si", 0.9595, 0.2237, 0.0726], ["Nb", 0.3759, 0.6477, 0.0828], ["O", 0.2579, 0.6121, 0.4048], ["Si", 0.3613, 0.2015, 0.0374], ["O", 0.9638, 0.449, 0.6373], ["O", 0.0274, 0.6821, 0.0725], ["Nb", 0.2988, 0.3188, 0.4907], ["O", 0.3917, 0.4338, 0.4617], ["O", 0.8981, 0.1018, 0.0508], ["Si", 0.6052, 0.5021, 0.3128], ["O", 0.9146, 0.727, 0.66], ["O", 0.3962, 0.9921, 0.5203], ["O", 0.5448, 0.9083, 0.9136], ["O", 0.0623, 0.8062, 0.4915], ["O", 0.7587, 0.5357, 0.6065], ["Si", 0.6435, 0.4924, 0.5484], ["Nb", 0.0866, 0.8704, 0.3452], ["O", 0.8096, 0.9469, 0.6572], ["Si", 0.529, 0.3904, 0.1214], ["O", 0.9561, 0.5535, 0.4341], ["Nb", 0.7641, 0.3577, 0.9465], ["O", 0.2432, 0.8872, 0.3937], ["Si", 0.3213, 0.8802, 0.5018], ["Nb", 0.1242, 0.4464, 0.6541], ["O", 0.4097, 0.7724, 0.486], ["Nb", 0.1435, 0.3547, 0.8981], ["Nb", 0.7857, 0.8226, 0.3629], ["Nb", 0.9032, 0.5948, 0.5716], ["O", 0.1208, 0.4585, 0.2628], ["O", 0.288, 0.2774, 0.9476], ["O", 0.5972, 0.3806, 0.6133], ["O", 0.8502, 0.9758, 0.8786], ["Nb", 0.1656, 0.1665, 0.2473], ["O", 0.6379, 0.3432, 0.8392], ["O", 0.6892, 0.5677, 0.2326], ["Si", 0.5789, 0.8276, 0.168], ["O", 0.0276, 0.224, 0.1883], ["O", 0.6747, 0.0776, 0.9831], ["O", 0.1216, 0.8567, 0.1865], ["O", 0.6316, 0.8282, 0.289], ["Nb", 0.4718, 0.0869, 0.6233], ["O", 0.4062, 0.205, 0.5258], ["O", 0.6644, 0.7454, 0.0955], ["O", 0.1141, 0.0396, 0.31], ["O", 0.0905, 0.6106, 0.6108], ["O", 0.5449, 0.5892, 0.5563], ["O", 0.8466, 0.474, 0.8896], ["O", 0.6062, 0.8666, 0.6216], ["O", 0.7278, 0.948, 0.4529], ["O", 0.8364, 0.7343, 0.2344], ["O", 0.2042, 0.4917, 0.7907], ["O", 0.815, 0.2115, 0.8878], ["O", 0.921, 0.7157, 0.8737], ["O", 0.4312, 0.4723, 0.7937]]}, "run_times": ["r²SCAN and HSE06 on the channel's crystal in our DFT code (8 atoms): 44 s on 16 vCPUs (Intel Xeon).", "melt and quench of the insulator on the channel with PET-MAD, 10 runs (236 atoms): 551 to 1,412 s each on 16 vCPUs (AMD EPYC, Intel Xeon).", "r²SCAN relaxation of the stack in our DFT code, 10 runs (236 atoms): 270 to 757 s each on 16 vCPUs (AMD EPYC, Intel Xeon).", "melt, quench and vibrations of the glass with PET-MAD, on its energy's gradient, 6 runs (99 atoms): 3,130 to 3,443 s each on 4 vCPUs (AMD EPYC).", "r²SCAN relaxation of the glass in our DFT code, 6 runs (99 atoms): 164 to 548 s each on 16 vCPUs (AMD EPYC, Intel Xeon).", "levels of the glass in our DFT code, once with HSE06 and twice with dielectric-dependent PBE0, 6 runs (99 atoms): 202 to 544 s each on 16 vCPUs (AMD EPYC, Intel Xeon)."]}